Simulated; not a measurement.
{"formula": "C6H12N6O10Zn", "space_group": "P-1", "property": "phonon spectrum", "method": {"name": "harmonic phonons by finite displacements in r²SCAN+rVV10", "program": "The DFT code for the forces and phonopy 4.13 for the interpolation, with our own scripts for the force constants and sums", "known_error": "In our tests of r²SCAN on insulators without moments, the highest optical frequency at Γ, without any longitudinal shift, was typically 1.3% from the measured one (91 crystals) and the entropy at 298 K 1.2% (62), with nine in ten within about 6 and 4%, but one soft polar mode was 30% too low."}, "notes": ["The force constants are from frozen waves at 8 distinct wavevectors, on a superlattice that is at least 12 Å across.", "The LO–TO splitting is from Born charges and ε∞ found by perturbation theory with r²SCAN.", "The optical frequencies at Γ are without the shift of the longitudinal modes.", "The sums over the modes are given whether or not the crystal survives to each temperature, and leave out anharmonicity and thermal expansion.", "An instability between the calculated wavevectors could be missed, as could a weak one to a uniform strain.", "The Debye temperature is that of a Debye spectrum with the same mean frequency, and can lie far from the usual one, which rests on the sound waves.", "The dispersion's lines are in the reciprocal axes of the conventional cell, and run from Γ up to the wave that doubles the primitive cell. A point with * is interpolated, which is least sure for the lowest branches, and can make a real mode imaginary. At ζ = 0 the longitudinal modes have their shift for that direction. Only the lowest and the highest modes are listed, and … stands for the rest.", "Wavevectors q are in the reciprocal axes of the conventional cell.", "The remaining notes are on the crystal's structure and ground state.", "The gap in r²SCAN+rVV10 is typically 20 to 30% too narrow, by our tests."], "caution": "Some of these results are doubtful; see the notes after them.", "values": {"has_imaginary_modes": false, "highest_frequency_cm-1": 3649, "optical_frequencies_at_gamma_cm-1": [75, 89, 96, 97, 99, 100, 107, 109, 117, 121, 132, 135, 147, 153, 166, 170, 173, 179, 186, 187, 193, 203, 212, 225, 231, 236, 255, 276, 285, 319, 323, 331, 382, 387, 454, 482, 505, 514, 529, 532, 540, 587, 602, 621, 673, 679, 699, 708, 710, 724, 725, 736, 760, 767, 800, 809, 820, 829, 832, 856, 887, 926, 976, 990, 998, 1001, 1010, 1045, 1069, 1070, 1237, 1289, 1311, 1330, 1342, 1348, 1355, 1361, 1381, 1425, 1437, 1476, 1496, 1591, 1621, 1633, 1647, 1655, 1658, 1668, 3168, 3168, 3190, 3191, 3382, 3386, 3481, 3487, 3566, 3571, 3628, 3641], "highest_longitudinal_frequency_at_gamma_cm-1": 3649, "frequencies_at_zone_boundary_cm-1": {"q = (1/2, 0, 0)": [39, 60, 65, 88, 90, 96, 97, 103, 103, 116, 117, 126, 130, 140, 147, 153, 154, 158, 166, 173, 177, 188, 188, 197, 201, 210, 213, 221, 227, 228, 276, 283, 318, 329, 333, 379, 392, 454, 479, 500, 521, 534, 540, 542, 597, 609, 628, 673, 687, 695, 708, 715, 717, 727, 735, 767, 772, 806, 810, 821, 830, 832, 855, 886, 926, 976, 990, 996, 1002, 1010, 1047, 1069, 1069, 1237, 1290, 1311, 1336, 1341, 1344, 1355, 1360, 1381, 1428, 1442, 1474, 1496, 1591, 1622, 1634, 1647, 1656, 1659, 1668, 3168, 3168, 3190, 3191, 3382, 3387, 3483, 3487, 3566, 3575, 3628, 3645], "q = (0, 0, 1/2)": [41, 42, 65, 78, 88, 89, 96, 98, 98, 104, 119, 121, 126, 137, 149, 151, 162, 163, 170, 174, 183, 188, 192, 202, 203, 208, 210, 212, 223, 239, 278, 287, 311, 332, 335, 379, 389, 455, 494, 503, 516, 536, 536, 542, 596, 603, 633, 673, 685, 696, 706, 714, 718, 725, 740, 764, 768, 801, 814, 822, 828, 838, 855, 886, 926, 976, 991, 998, 1001, 1010, 1048, 1070, 1070, 1237, 1289, 1310, 1338, 1348, 1354, 1360, 1368, 1381, 1426, 1437, 1476, 1496, 1591, 1621, 1633, 1647, 1657, 1661, 1667, 3168, 3168, 3190, 3191, 3384, 3398, 3486, 3491, 3564, 3575, 3628, 3643], "q = (0, 1/2, 1/2)": [43, 59, 63, 66, 78, 89, 89, 98, 102, 115, 119, 123, 128, 137, 138, 153, 163, 163, 170, 182, 184, 185, 193, 197, 202, 207, 216, 221, 222, 236, 276, 281, 315, 331, 333, 381, 391, 455, 495, 503, 506, 532, 534, 543, 597, 604, 616, 672, 694, 695, 704, 715, 718, 723, 735, 765, 767, 800, 806, 820, 831, 832, 854, 886, 926, 975, 989, 997, 1000, 1010, 1049, 1068, 1070, 1236, 1292, 1311, 1328, 1349, 1353, 1355, 1361, 1381, 1442, 1454, 1469, 1497, 1591, 1620, 1634, 1646, 1657, 1659, 1669, 3168, 3168, 3191, 3191, 3382, 3403, 3481, 3487, 3564, 3581, 3628, 3641], "q = (0, 1/2, 0)": [47, 56, 62, 72, 88, 90, 91, 94, 96, 102, 113, 117, 128, 129, 136, 149, 155, 156, 170, 175, 186, 188, 189, 194, 213, 215, 219, 224, 239, 255, 275, 280, 316, 322, 334, 383, 390, 453, 504, 506, 508, 529, 533, 539, 594, 595, 633, 676, 681, 695, 708, 712, 721, 723, 736, 761, 767, 802, 807, 820, 827, 836, 854, 887, 927, 975, 990, 999, 1000, 1010, 1047, 1069, 1069, 1236, 1291, 1312, 1330, 1342, 1353, 1358, 1360, 1381, 1440, 1459, 1470, 1497, 1591, 1620, 1636, 1652, 1655, 1660, 1668, 3168, 3168, 3191, 3191, 3383, 3391, 3484, 3490, 3566, 3574, 3627, 3643], "q = (1/2, 0, 1/2)": [48, 64, 68, 74, 78, 87, 96, 106, 107, 112, 121, 124, 126, 136, 136, 148, 150, 156, 163, 169, 175, 184, 188, 191, 197, 215, 226, 234, 237, 255, 278, 288, 315, 318, 334, 382, 384, 452, 488, 493, 520, 537, 539, 540, 590, 604, 632, 675, 685, 701, 707, 710, 722, 726, 734, 768, 769, 802, 805, 824, 827, 832, 855, 887, 926, 976, 991, 998, 1002, 1010, 1046, 1069, 1070, 1237, 1289, 1310, 1336, 1343, 1350, 1355, 1358, 1381, 1428, 1444, 1474, 1496, 1591, 1621, 1637, 1651, 1655, 1659, 1667, 3168, 3168, 3190, 3191, 3385, 3391, 3483, 3485, 3565, 3574, 3628, 3643], "q = (1/2, 1/2, 0)": [48, 59, 67, 74, 91, 94, 98, 108, 113, 117, 118, 121, 124, 126, 136, 147, 163, 165, 167, 179, 180, 184, 188, 195, 204, 214, 217, 221, 224, 232, 273, 285, 314, 330, 332, 381, 391, 454, 492, 499, 509, 533, 536, 540, 597, 604, 638, 675, 684, 695, 708, 713, 718, 725, 735, 766, 778, 800, 804, 824, 829, 831, 854, 886, 927, 975, 990, 996, 1000, 1010, 1049, 1069, 1069, 1236, 1292, 1311, 1332, 1335, 1352, 1358, 1360, 1381, 1424, 1445, 1469, 1497, 1591, 1621, 1634, 1648, 1655, 1660, 1668, 3168, 3168, 3191, 3191, 3385, 3389, 3483, 3484, 3564, 3580, 3628, 3644], "q = (1/2, 1/2, 1/2)": [50, 56, 58, 72, 84, 88, 94, 98, 103, 109, 112, 119, 126, 135, 138, 145, 148, 162, 165, 171, 181, 182, 189, 195, 206, 220, 226, 230, 232, 255, 277, 280, 318, 324, 333, 383, 388, 451, 501, 501, 506, 532, 537, 540, 592, 598, 634, 679, 680, 696, 708, 709, 720, 726, 732, 767, 768, 802, 806, 823, 828, 834, 852, 887, 926, 975, 990, 998, 1000, 1011, 1047, 1069, 1069, 1236, 1292, 1312, 1337, 1343, 1349, 1355, 1358, 1381, 1425, 1445, 1469, 1497, 1591, 1621, 1634, 1649, 1656, 1660, 1670, 3168, 3168, 3191, 3191, 3387, 3390, 3483, 3487, 3567, 3573, 3629, 3643]}, "dispersion_cm-1": {"(ζ, 0, 0)": {"ζ = 0": [0, 0, 0, 82, 89, 95, 97, 99, 100, 109, 109, 121, 124, 132, 136, 148, 153, "…", 3487, 3566, 3575, 3628, 3648], "ζ = 1/4*": [25, 44, 66, 80, 85, 94, 97, 103, 105, 109, 113, 119, 121, 134, 137, "…", 3487, 3566, 3575, 3628, 3647], "ζ = 1/2": [39, 60, 65, 88, 90, 96, 97, 103, 103, 116, 117, 126, 130, 140, 147, "…", 3487, 3566, 3575, 3628, 3645]}, "(0, ζ, 0)": {"ζ = 0": [0, 0, 0, 76, 89, 95, 97, 99, 101, 107, 112, 121, 128, 132, 136, 149, 153, "…", 3487, 3566, 3574, 3628, 3642], "ζ = 1/4*": [28, 31, 53, 70, 88, 89, 95, 96, 101, 109, 113, 115, 125, 131, 140, "…", 3489, 3566, 3574, 3627, 3643], "ζ = 1/2": [47, 56, 62, 72, 88, 90, 91, 94, 96, 102, 113, 117, 128, 129, 136, "…", 3490, 3567, 3574, 3627, 3643]}, "(0, 0, ζ)": {"ζ = 0": [0, 0, 0, 76, 89, 95, 97, 99, 101, 108, 116, 121, 124, 132, 136, 147, 153, "…", 3493, 3566, 3573, 3628, 3644], "ζ = 1/4*": [21, 40, 58, 77, 86, 92, 96, 98, 101, 107, 114, 120, 124, 128, 138, "…", 3492, 3565, 3574, 3628, 3643], "ζ = 1/2": [41, 42, 65, 78, 88, 89, 96, 98, 98, 104, 119, 121, 126, 137, 149, "…", 3491, 3564, 3575, 3628, 3643]}}, "density_of_states": {"bin_width_cm-1": 200, "percent_of_modes": [23, 12, 8, 11, 10, 5, 9, 5, 6, 0, 0, 0, 0, 0, 0, 4, 2, 4, 2]}, "mean_frequency_cm-1": 994, "mean_frequency_by_element_cm-1": {"Zn": 162, "C": 894, "O": 432, "N": 780, "H": 1688}, "debye_temperature_of_the_mean_frequency_K": 1906, "widest_gap_cm-1": 1498, "branch_groups": [{"branches": 30, "range_cm-1": [0, 260], "kinetic_energy_percent": {"O": 60, "N": 15, "C": 12}}, {"branches": 2, "range_cm-1": [271, 288], "kinetic_energy_percent": {"O": 51, "N": 20, "C": 14}}, {"branches": 3, "range_cm-1": [311, 335], "kinetic_energy_percent": {"O": 78}}, {"branches": 2, "range_cm-1": [379, 392], "kinetic_energy_percent": {"C": 54, "N": 28, "H": 17}}, {"branches": 1, "range_cm-1": [451, 455], "kinetic_energy_percent": {"N": 61, "C": 34}}, {"branches": 6, "range_cm-1": [479, 548], "kinetic_energy_percent": {"H": 67, "C": 18, "N": 10}}, {"branches": 2, "range_cm-1": [587, 609], "kinetic_energy_percent": {"H": 48, "C": 25, "N": 22}}, {"branches": 1, "range_cm-1": [616, 648], "kinetic_energy_percent": {"H": 89}}, {"branches": 8, "range_cm-1": [672, 740], "kinetic_energy_percent": {"O": 41, "H": 32, "C": 14, "N": 12}}, {"branches": 2, "range_cm-1": [760, 778], "kinetic_energy_percent": {"H": 81, "O": 13}}, {"branches": 5, "range_cm-1": [800, 838], "kinetic_energy_percent": {"H": 36, "N": 35, "O": 16, "C": 14}}, {"branches": 1, "range_cm-1": [852, 856], "kinetic_energy_percent": {"C": 81, "H": 15}}, {"branches": 1, "range_cm-1": [886, 887], "kinetic_energy_percent": {"N": 75, "C": 24}}, {"branches": 1, "range_cm-1": [926, 927], "kinetic_energy_percent": {"H": 77, "C": 21}}, {"branches": 1, "range_cm-1": [975, 977], "kinetic_energy_percent": {"H": 73, "C": 23}}, {"branches": 3, "range_cm-1": [989, 1002], "kinetic_energy_percent": {"N": 42, "H": 34, "C": 23}}, {"branches": 1, "range_cm-1": [1010, 1011], "kinetic_energy_percent": {"H": 72, "C": 24}}, {"branches": 1, "range_cm-1": [1045, 1049], "kinetic_energy_percent": {"N": 55, "C": 25, "H": 19}}, {"branches": 2, "range_cm-1": [1068, 1071], "kinetic_energy_percent": {"O": 97}}, {"branches": 1, "range_cm-1": [1236, 1238], "kinetic_energy_percent": {"H": 51, "C": 41}}, {"branches": 1, "range_cm-1": [1289, 1292], "kinetic_energy_percent": {"C": 84}}, {"branches": 1, "range_cm-1": [1310, 1312], "kinetic_energy_percent": {"H": 74, "C": 17}}, {"branches": 6, "range_cm-1": [1328, 1381], "kinetic_energy_percent": {"N": 48, "C": 22, "H": 20}}, {"branches": 3, "range_cm-1": [1424, 1476], "kinetic_energy_percent": {"N": 49, "C": 20, "O": 19, "H": 11}}, {"branches": 1, "range_cm-1": [1496, 1497], "kinetic_energy_percent": {"C": 56, "H": 31, "N": 13}}, {"branches": 1, "range_cm-1": [1591, 1591], "kinetic_energy_percent": {"C": 61, "N": 29, "H": 10}}, {"branches": 1, "range_cm-1": [1620, 1622], "kinetic_energy_percent": {"C": 81}}, {"branches": 5, "range_cm-1": [1633, 1670], "kinetic_energy_percent": {"H": 75, "C": 17}}, {"branches": 2, "range_cm-1": [3168, 3169], "kinetic_energy_percent": {"H": 92}}, {"branches": 2, "range_cm-1": [3190, 3192], "kinetic_energy_percent": {"H": 91}}, {"branches": 2, "range_cm-1": [3382, 3411], "kinetic_energy_percent": {"H": 94}}, {"branches": 2, "range_cm-1": [3481, 3493], "kinetic_energy_percent": {"H": 95}}, {"branches": 2, "range_cm-1": [3564, 3584], "kinetic_energy_percent": {"H": 93}}, {"branches": 1, "range_cm-1": [3627, 3629], "kinetic_energy_percent": {"H": 94}}, {"branches": 1, "range_cm-1": [3641, 3649], "kinetic_energy_percent": {"H": 94}}], "zero_point_energy_meV_per_atom": 184.8, "vibrational_free_energy_meV_per_atom": {"50 K": 185, "100 K": 183, "200 K": 177, "298 K": 166, "600 K": 109, "1000 K": -7}, "vibrational_entropy_J_per_K_mol_atoms": {"50 K": 1.2, "100 K": 3.9, "200 K": 8.8, "298 K": 12.9, "600 K": 22.9, "1000 K": 32.5}, "isochoric_heat_capacity_J_per_K_mol_atoms": {"50 K": 2.5, "100 K": 5.4, "200 K": 8.9, "298 K": 11.6, "600 K": 17.0, "1000 K": 20.3}, "isochoric_specific_heat_at_298_K_J_per_g_K": 1.03, "mean_on_site_force_constant_N_per_m": {"Zn": 144, "C": 826, "O": 450, "N": 705, "H": 257}, "rms_displacement_along_one_axis_at_298_K_Å": {"Zn": 0.128, "C": 0.122, "O": 0.16, "N": 0.132, "H": 0.196}, "rms_displacement_along_one_axis_at_0_K_Å": {"Zn": 0.05, "C": 0.061, "O": 0.077, "N": 0.062, "H": 0.141}, "rms_displacement_by_axis_at_298_K_Å": {"Zn": {"a": 0.145, "b": 0.126, "c": 0.121}, "C": {"a": 0.136, "b": 0.113, "c": 0.12}, "O": {"a": 0.182, "b": 0.153, "c": 0.15}, "N": {"a": 0.146, "b": 0.128, "c": 0.125}, "H": {"a": 0.209, "b": 0.179, "c": 0.199}}}, "structure": {"cell": {"a": 6.146, "b": 7.479, "c": 7.887, "alpha": 103.77, "beta": 101.89, "gamma": 109.22}, "sites": [["Zn", "1a", 0, 0, 0], ["C", "2i", 0.3542, 0.1209, 0.3652], ["C", "2i", 0.395, 0.7661, 0.3058], ["C", "2i", 0.4908, 0.0924, 0.5153], ["O", "2i", 0.0479, 0.2301, 0.5764], ["O", "2i", 0.1608, 0.8769, 0.809], ["O", "2i", 0.2284, 0.5105, 0.8058], ["O", "2i", 0.2403, 0.5061, 0.5315], ["O", "2i", 0.2494, 0.2973, 0.0436], ["N", "2i", 0.1714, 0.4149, 0.6354], ["N", "2i", 0.2496, 0.9795, 0.2044], ["N", "2i", 0.2719, 0.8014, 0.1707], ["H", "2i", 0.0855, 0.8408, 0.6769], ["H", "2i", 0.1799, 0.7572, 0.8259], ["H", "2i", 0.2134, 0.3605, 0.9514], ["H", "2i", 0.3278, 0.2589, 0.3769], ["H", "2i", 0.3998, 0.6183, 0.2725], ["H", "2i", 0.4198, 0.3205, 0.0686]], "relaxed_in": "r²SCAN+rVV10", "starting_structure": "a measured one from the Crystallography Open Database"}, "ground_state": {"method": "r²SCAN+rVV10", "program": "dft", "energy_above_hull_meV_per_atom": 422, "magnetic_order": "none"}, "notes_on_the_results": {"notes": ["The zone's boundary is listed only where a wave doubles the cell. The softest mode there has 41% of its kinetic energy on O, 32% on Zn and 20% on N.", "The displacements are rough, since they rest on long waves that slide layers, chains or molecules past one another.", "The remaining notes are on the crystal's structure and ground state.", "Its volume ends 6% smaller than in the measured structure from which it began. The calculation leaves out thermal and zero-point expansion."]}, "run_times": {"this_property": ["r²SCAN+rVV10 single point, 491 runs: from 8 s (35 atoms, 64 k-points) to 45 s (70 atoms, 32 k-points) on 16 vCPUs, summing to 2.9 h.", "r²SCAN DFPT permittivity and Born charges with their ground state (35 atoms, 60 k-points, further k-points of its own for the field's response): 28 s on 16 vCPUs (AMD EPYC).", "phonopy, phonon spectrum and thermal properties from given force constants (35 atoms): 22 s on 4 vCPUs (AMD EPYC).", "phonopy, phonon density of states from given force constants (35 atoms): 8 s on 4 vCPUs (AMD EPYC).", "phonopy, phonon dispersion from given force constants (35 atoms): 2 s on 4 vCPUs (AMD EPYC).", "Together these used 46 vCPU-hours."]}}